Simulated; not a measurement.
{"material": "amorphous In₅₈Si₂₅Mg₁₇ oxide", "family": "amorphous oxide semiconductors", "design": {"base": "In", "second": "Mg", "second_percent": 17, "third": "Si", "third_percent": 25, "fourth": null, "fourth_percent": 0}, "nominal_atomic_percent": {"In": 22.83, "Mg": 6.69, "O": 60.63, "Si": 9.84}, "method": "One cell of this glass, which learned potentials quenched from the melt and DFT then relaxed. One cell's values scatter about the glass's. Springs kept the hot anions from pairing. So fast a quench leaves more disorder than a real glass has, and the composition may really crystallise or unmix. VASP then calculated the cells in r²SCAN+rVV10 at one k-point, without spin. A cell counts as relaxed if no force is over 0.15 eV/Å. A learned potential proposes how the ions follow a strain or a field, and directions in which it slides are pinned. That can leave one cell's modulus a fifth too high. The moduli are Voigt's averages, an upper bound. Neighbours are counted within 1.32 times the cation's usual distance to its three nearest anions, and their means are over the cations. The mean bond length averages each kind of bond's median. The formation energy is from the elements' crystals and molecules, whose runs had their own cutoff and k-meshes, with no correction. The electrons' responses are plain r²SCAN's. The spectrum is of independent electrons on a finer mesh, with the empty bands raised by HSE06's shift. Tauc's line is fitted where α is 30,000 to 200,000 per cm, and no gap is given where it ends well below the cells' lowest transitions. The index is at 633 nm, from ε∞ in a finite field, with that spectrum's dispersion.", "check_against_measurements": {"summary": "Against measurements on dense films and bulk glasses of oxides and oxynitrides, this method's mean error, and its root-mean-square error in a change, were: density 1% low and 5% (45 cases); Young's modulus 18% low and 21% (29 cases); index 1% high and 3% (34 cases); dielectric constant κ 3% low and 37% (76 cases); Tauc gap 13% low and 23% (31 cases, and 1 with no value). Over amorphous materials of all sorts, they were 1% high and 2% for 50 bond lengths, and 1% high and 13% for 53 coordination numbers. No formation energy or thermal conductivity was compared.", "properties": {"density": {"bar": "met", "least_change_taken_as_resolved": "12%"}, "Young's modulus": {"bar": "missed, with an error in a change of 21% (23% among films), against a bar of 11% and 64% for predicting no change", "least_change_taken_as_resolved": "26%"}, "refractive index": {"bar": "missed, with an error in a change of 4.1% among films, against a bar of 3.5% and 19% for predicting no change", "least_change_taken_as_resolved": "7%"}, "dielectric constant κ": {"bar": "missed, with an error in a change of 37% (45% among films), against a bar of 15% and 90% for predicting no change", "least_change_taken_as_resolved": "57%"}, "mean bond length": {"bar": "missed, with an error in a change of 2.7% among films, against a bar of 2% and 22% for predicting no change", "least_change_taken_as_resolved": "4%"}, "mean coordination number": {"bar": "missed, with an error in a change of 13% (15% among films), against a bar of 10% and 69% for predicting no change", "least_change_taken_as_resolved": "17%"}}}, "atoms_in_the_cell": {"In": 24, "Mg": 7, "O": 63, "Si": 10}, "density_g_per_cm3": 5.45, "youngs_modulus_gpa": 123.677, "mean_coordination": 5.366, "mean_bond_length_angstrom": 2.059, "formation_energy_ev_per_atom": -2.274, "bulk_modulus_gpa": 108.029, "shear_modulus_gpa": 47.234, "failures": [], "structure_from_the_learned_potential": {"cubic_cell_side_angstrom": 10.886, "positions_angstrom": {"In": [[9.899, 2.702, 1.825], [3.07, 9.089, 1.655], [4.493, 2.77, 10.017], [4.539, 0.457, 6.555], [9.238, 6.357, 1.627], [2.638, 0.527, 3.874], [0.888, 1.418, 9.941], [8.133, 0.647, 4.651], [0.046, 4.357, 7.691], [5.614, 10.88, 1.597], [2.411, 3.362, 5.226], [3.366, 5.265, 2.049], [10.635, 8.828, 4.008], [0.028, 5.48, 4.597], [6.254, 8.303, 7.412], [6.245, 5.209, 8.415], [3.482, 6.694, 9.907], [6.325, 7.674, 0.184], [6.17, 4.568, 1.134], [4.249, 10.61, 9.577], [9.23, 6.928, 9.465], [5.471, 3.472, 4.966], [9.645, 9.483, 7.356], [5.837, 6.573, 4.65]], "Mg": [[0.032, 10.746, 1.785], [1.094, 7.507, 7.066], [7.726, 0.864, 10.335], [8.435, 3.718, 9.755], [8.41, 6.163, 6.595], [2.529, 2.141, 1.358], [10.706, 2.066, 4.811]], "O": [[1.382, 9.868, 2.998], [2.201, 5.274, 3.967], [5.491, 7.162, 9.163], [4.77, 9.251, 0.212], [3.912, 7.214, 5.025], [9.382, 1.617, 6.3], [8.331, 7.925, 7.687], [10.656, 4.681, 1.196], [1.916, 2.458, 3.355], [4.856, 6.232, 0.775], [3.908, 4.641, 6.159], [6.37, 3.866, 10.072], [6.28, 8.621, 5.153], [10.033, 6.882, 3.435], [7.273, 2.827, 4.088], [5.381, 9.993, 7.97], [9.711, 3.804, 3.735], [1.58, 3.373, 10.552], [5.091, 1.883, 8.122], [9.677, 9.342, 2.118], [6.344, 10.879, 3.698], [0.365, 0.767, 7.994], [0.608, 1.542, 1.13], [10.604, 7.497, 0.29], [10.115, 2.739, 8.782], [7.519, 7.95, 1.958], [10.447, 6.15, 6.603], [6.466, 3.665, 6.822], [0.774, 9.464, 6.588], [2.992, 1.241, 10.242], [0.426, 3.73, 5.673], [7.858, 4.693, 2.275], [2.692, 7.279, 2.624], [7.644, 10.657, 1.162], [5.196, 4.955, 3.416], [7.916, 5.987, 0.005], [0.036, 5.351, 9.539], [4.035, 2.003, 5.131], [4.161, 4.691, 8.895], [9.223, 9.741, 5.278], [4.066, 10.151, 4.916], [0.396, 10.144, 10.737], [2.259, 8.387, 10.515], [6.634, 1.061, 6.247], [8.226, 8.72, 10.53], [6.336, 6.391, 6.677], [0.089, 8.227, 8.782], [1.42, 0.951, 5.594], [2.06, 3.703, 7.644], [5.714, 1.018, 10.629], [3.544, 0.365, 1.965], [2.832, 10.822, 7.675], [2.562, 6.383, 7.891], [8.623, 2.407, 0.288], [4.196, 3.466, 1.188], [7.829, 5.417, 4.805], [8.415, 5.187, 8.34], [2.132, 5.721, 0.365], [8.945, 0.081, 8.625], [4.966, 8.946, 2.764], [9.777, 1.109, 3.344], [7.803, 2.146, 8.461], [1.277, 7.465, 4.991]], "Si": [[9.421, 1.496, 7.92], [5.419, 9.591, 4.165], [0.85, 4.778, 10.839], [2.595, 6.92, 4.215], [6.554, 2.169, 7.436], [8.125, 4.182, 3.8], [8.344, 9.194, 1.243], [0.6, 8.591, 10.337], [3.165, 4.87, 7.593], [1.394, 0.039, 6.95]]}}, "structure_relaxed_by_dft": {"cubic_cell_side_angstrom": 10.869, "positions_angstrom": {"In": [[9.883, 2.7, 1.825], [3.062, 9.069, 1.661], [4.483, 2.758, 9.994], [4.529, 0.451, 6.548], [9.235, 6.352, 1.625], [2.637, 0.537, 3.864], [0.879, 1.42, 9.927], [8.11, 0.644, 4.634], [0.024, 4.357, 7.683], [5.602, 10.867, 1.587], [2.399, 3.345, 5.227], [3.373, 5.247, 2.053], [10.622, 8.821, 4.021], [0.034, 5.475, 4.591], [6.234, 8.286, 7.398], [6.238, 5.195, 8.39], [3.484, 6.684, 9.896], [6.324, 7.649, 0.184], [6.176, 4.541, 1.121], [4.22, 10.57, 9.573], [9.23, 6.913, 9.437], [5.46, 3.486, 4.962], [9.612, 9.474, 7.344], [5.853, 6.589, 4.612]], "Mg": [[0.028, 10.738, 1.797], [1.095, 7.506, 7.052], [7.708, 0.861, 10.317], [8.423, 3.715, 9.747], [8.397, 6.155, 6.577], [2.524, 2.138, 1.356], [10.67, 2.075, 4.805]], "O": [[1.381, 9.856, 3.007], [2.207, 5.262, 3.971], [5.485, 7.148, 9.142], [4.773, 9.222, 0.218], [3.927, 7.207, 5.019], [9.359, 1.62, 6.293], [8.312, 7.909, 7.682], [10.64, 4.678, 1.198], [1.909, 2.468, 3.34], [4.861, 6.205, 0.772], [3.901, 4.622, 6.157], [6.362, 3.85, 10.041], [6.283, 8.63, 5.152], [10.023, 6.878, 3.436], [7.261, 2.819, 4.082], [5.363, 9.975, 7.967], [9.706, 3.793, 3.731], [1.582, 3.373, 10.536], [5.079, 1.895, 8.095], [9.673, 9.319, 2.124], [6.315, 0.01, 3.679], [0.344, 0.766, 7.978], [0.602, 1.548, 1.129], [10.599, 7.483, 0.288], [10.1, 2.734, 8.791], [7.51, 7.925, 1.972], [10.429, 6.162, 6.594], [6.481, 3.658, 6.8], [0.754, 9.459, 6.557], [2.976, 1.236, 10.215], [0.414, 3.729, 5.676], [7.861, 4.683, 2.264], [2.688, 7.262, 2.62], [7.632, 10.635, 1.166], [5.202, 4.956, 3.404], [7.909, 5.969, 10.861], [0.041, 5.353, 9.525], [4.035, 1.997, 5.118], [4.15, 4.686, 8.891], [9.183, 9.72, 5.269], [4.047, 10.131, 4.908], [0.391, 10.14, 10.722], [2.265, 8.389, 10.491], [6.633, 1.034, 6.244], [8.218, 8.697, 10.522], [6.327, 6.377, 6.65], [0.094, 8.227, 8.763], [1.412, 0.973, 5.584], [2.041, 3.701, 7.643], [5.697, 1.006, 10.599], [3.536, 0.36, 1.953], [2.813, 10.8, 7.662], [2.555, 6.381, 7.876], [8.58, 2.409, 0.307], [4.198, 3.443, 1.188], [7.828, 5.413, 4.789], [8.424, 5.161, 8.312], [2.141, 5.718, 0.371], [8.928, 0.077, 8.635], [4.96, 8.913, 2.764], [9.758, 1.098, 3.339], [7.795, 2.137, 8.453], [1.286, 7.457, 4.99]], "Si": [[9.405, 1.493, 7.916], [5.406, 9.581, 4.158], [0.856, 4.781, 10.828], [2.603, 6.909, 4.215], [6.552, 2.162, 7.419], [8.118, 4.171, 3.791], [8.334, 9.174, 1.255], [0.602, 8.586, 10.318], [3.154, 4.864, 7.588], [1.379, 0.047, 6.932]]}}, "run_times": ["melt and quench on the learned potential PET-MAD-S 1.6 (with VASP's single points, to correct its pressure), 6 runs (99 to 104 atoms): 2,769 to 5,750 s each on 16 vCPUs (AMD EPYC).", "r²SCAN+rVV10 relaxation in VASP, 6 runs (99 to 104 atoms): 506 to 1,991 s each on 16 vCPUs (AMD EPYC).", "r²SCAN response to a field in VASP, 4 runs (99 to 104 atoms): 1,506 to 2,562 s each on 16 vCPUs (AMD EPYC).", "r²SCAN+rVV10 force constants in VASP, 4 runs (99 to 104 atoms): 665 to 1,199 s each on 16 vCPUs (AMD EPYC, Intel Xeon).", "r²SCAN+rVV10 elastic constants in VASP, 6 runs (99 to 104 atoms): 985 to 1,586 s each on 16 vCPUs (AMD EPYC, Intel Xeon).", "HSE06 levels in VASP, 4 runs (99 to 104 atoms): 178 to 314 s each on 16 vCPUs (AMD EPYC, Intel Xeon).", "r²SCAN optical spectrum in VASP, 4 runs (99 to 104 atoms): 903 to 1,622 s each on 16 vCPUs (AMD EPYC)."]}